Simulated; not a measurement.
{"formula": "BaAg2SnSeS3", "space_group": "P1", "property": "point defect", "of": {"defect": "Se vacancy"}, "method": {"name": "HSE06 supercell at one k-point, with the atoms held where r²SCAN+rVV10 left them after a search in PBEsol, and corrected for its size", "program": "VASP 6.6.1, with our DFT code for the band gap and the permittivities, and pydefect 0.10.1 for the correction", "known_error": "Seven anion vacancies' levels were 0.5 eV from measured ones on average."}, "notes": ["Charges from +2 to 0 were calculated, in a supercell of 48 atoms whose images lie 10.9 Å apart. There, at one mean-value k-point, away from Γ, VASP relaxed six defect structures with PBEsol, and then, with r²SCAN+rVV10, the best at each charge that the defect held. A relaxation stops, often at its first step in the second functional, once it is predicted to gain under 4 meV more in the first or 8 meV in the second, and that gain is counted. One that runs out of steps may have up to 50 meV left. The size correction (after Kumagai and Oba) uses a static permittivity of 10.1 to 14.6 by axis.", "VASP then ran HSE06 on one of the defect's structures and on the perfect cell, with the atoms held. Those are the states that were stable in r²SCAN or might become so, and the hybrid hasn't tested any other charge. The valence-band top is the perfect cell's highest level, moved by r²SCAN's step from its k-point to the true top, and the gap of 1.2 eV is HSE06's by our DFT code. These values leave out spin–orbit coupling, which hardly changes the ground state's gap.", "The remaining notes are on the crystal's structure and ground state.", "r²SCAN+rVV10 puts Cu's and Ag's filled d levels too high, so such a compound's gap is typically 0.6 to 1.1 eV too narrow, and can close."], "caution": "Some of these results are doubtful; see the notes after them.", "values": {"host_band_gap_eV": 1.21, "stable_charges": [0], "further_charges_may_be_stable": true, "transition_levels": []}, "structure": {"cell": {"a": 6.4, "b": 6.44, "c": 6.487, "alpha": 115.2, "beta": 111.86, "gamma": 101.19}, "sites": [["Ag", "1a", 0, 0, 0], ["Ag", "1a", 0.3861, 0.356, 1.0005], ["Ba", "1a", 0.7019, 0.1931, 0.512], ["Sn", "1a", 0.1956, 0.6853, 0.4907], ["Se", "1a", 0.2312, 0.7214, 0.9069], ["S", "1a", 0.1741, 0.0612, 0.5101], ["S", "1a", 0.5612, 0.6531, 0.4849], ["S", "1a", 0.8306, 0.3162, 0.105]], "relaxed_in": "r²SCAN+rVV10", "starting_structure": "a calculated one from the Open Quantum Materials Database"}, "ground_state": {"method": "r²SCAN+rVV10", "program": "our DFT code", "energy_above_hull_meV_per_atom": 4, "magnetic_order": "none"}, "notes_on_the_results": {"notes": ["The defect is neutral at every Fermi level, with no level found in the gap. No positive state was found to be stable in the gap. No negative state was found to be stable in the gap.", "Counting from the valence-band top, the study from r²SCAN+rVV10's energies, in the same gap, has no level in the gap.", "At a charge of 0, its nearest Sn (at first 2.53 Å away) moves about 0.55 Å inwards, and its 2 nearest Ag (at first 2.56 to 2.93 Å away) move by up to 0.1 Å outwards and 0.4 Å inwards.", "No run was made at a negative charge, since the search stops where PBEsol shows no level of the defect's own for more electrons, so such a state isn't ruled out."]}, "run_times": {"this_property": ["Our DFT code, r²SCAN single point (8 atoms, 4×4×4 k-mesh): 13 s on 4 vCPUs (AMD EPYC).", "Our DFT code, r²SCAN single point (8 atoms, 6×6×6 k-mesh): 13 s on 16 vCPUs (AMD EPYC).", "Our DFT code, r²SCAN single point with band energies (8 atoms, 5×5×5 k-mesh, bands at 373 k-points): 24 s on 16 vCPUs (AMD EPYC).", "Our DFT code, r²SCAN single point with band energies, 2 runs (8 atoms, 5×5×5 k-mesh): 21 s (bands at 15 k-points) and 25 s (bands at 30 k-points) on 4 vCPUs (AMD EPYC).", "Our DFT code, HSE06 single point with band energies (8 atoms, 100 k-points, bands at 2 k-points): 5.1 min on 16 vCPUs (AMD EPYC).", "Our DFT code, r²SCAN single point with band energies (8 atoms, 5×5×5 k-mesh, bands at 4 k-points): 26 s on 4 vCPUs (AMD EPYC).", "Our DFT code, r²SCAN DFPT Γ-point phonons, permittivity and Born charges with their ground state (8 atoms, 5×5×5 k-mesh, further k-points of its own for the field's response): 73 s on 16 vCPUs (AMD EPYC).", "pydefect, finite-size charge corrections, 3 runs: 3 s each on 4 vCPUs (AMD EPYC), summing to 9 s.", "Its runs, timed or not, include those on the perfect crystal, and the semilocal search for the defect's structures."]}}